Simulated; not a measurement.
{"title": "PH₂C(CH₃)₃(g) → PH₂* + C(CH₃)₃*, at two neighbouring rebonded atoms at a step's foot (bare Si and bare Si) on otherwise H-covered Si(001)-2×1 with rebonded SB steps", "sort": "dissociative adsorption", "process": "epitaxy on Si from the vapour, or its doping, pretreatment or contamination", "equation": "PH₂C(CH₃)₃(g) → PH₂* + C(CH₃)₃*", "surface": "H-covered Si(001)-2×1 with rebonded SB steps: a strip of the top layer, three dimers long, that repeats every eight surface spacings. The steps cross its dimer rows, and the lower terrace's first atoms are bonded to their edges. Each dangling bond bears H, except at the reacting site. The site is two neighbouring rebonded atoms at a step's foot (Si and Si), which are bare. What it costs to uncover a site isn't counted. In the equation, * marks a group on the surface.", "molecules": ["tert-butylphosphine"], "series": [{"series": "dissociative adsorption, as the face changes (reaction: PH₂C(CH₃)₃(g) → PH₂* + C(CH₃)₃*; crystal: Si; cover of the other sites: H)", "what_changes": "the face", "here": "(001)-2×1 with rebonded SB steps, at two neighbouring rebonded atoms at a step's foot (bare Si and bare Si)"}, {"series": "dissociative adsorption, as the reaction changes (crystal: Si; face: (001)-2×1 with rebonded SB steps; cover of the other sites: H; at two neighbouring rebonded atoms at a step's foot (bare Si and bare Si))", "what_changes": "the reaction", "here": "PH₂C(CH₃)₃(g) → PH₂* + C(CH₃)₃*"}], "method": {"slab": "The slab has 7 atomic layers, and was built at the bulk's r²SCAN+rVV10 lattice constants. Its lowest two layers are held, as is the underside's ending of H. The top's reconstruction and cover were chosen, and weren't tested against others. For this record DFT relaxed all but the 128 held atoms of the slab's 294 (Si₂₀₄H₉₀), in a periodic cell of 15.37 by 30.75 Å at 90° (4.73 nm²) that is 25 Å high.", "dft": "Plane-wave PAW DFT in our DFT code, with a cutoff of 510 eV (around which the plane waves fade out), the single k-point (0.25, 0.25), Gaussian smearing of 0.02 eV and a dipole correction. Each gas is one molecule in a box, at the same cutoff. Structures were converged on r²SCAN+rVV10's own forces, to 0.03 eV/Å unless a doubt says otherwise, by our optimiser, in which a learned potential only chooses the next point. Each energy is then a single point with a search for lower electronic states, magnetic ones included. The values in HSE06-D3(BJ), rev-vdW-DF2, RPBE and ωB97M-V are such single points on r²SCAN+rVV10's structures, and not those methods' own minima or saddles. RPBE has no dispersion term, so can put a state that dispersion binds, as it does a large adsorbed molecule, far too high.", "search": "Paths were searched with the potential PET-MAD (PET-MAD-S 1.6, learned from r²SCAN without spin), with D3(BJ) added. From 2 choices of reacting atoms it relaxed 294 poses with the bonds half made, tried to climb from 16 of them to saddles, and drove the bonds from 30 other starts, and found 11 paths, repeats included. One of the lowest paths was then tried in DFT. A path, or another reaction altogether, may exist."}, "known_errors": ["This sort of step missed our check against measurements. Against 3 measured activation energies of hydrides' and HCl's sticking on Si(001) and Ge(001), with zero-point terms added and the lowest of our mechanisms for each, r²SCAN+rVV10 was off by 0.33 eV on average (98% of their mean size), and too low in each. On the same structures the error was 0.26 eV (77%) in HSE06-D3(BJ), 0.21 eV (62%) in rev-vdW-DF2, 0.19 eV (57%) in RPBE. An apparent activation energy of sticking is only a rough measure of the saddle's energy from the gas.", "In 94 random steps of this kind, a second search with two to four times the tries found a path more than 0.1 eV lower, or one with no barrier, in 6, where barriers averaged 1.0 eV. Six slower ones hadn't ended, and neither search can find a mechanism that wasn't among its routes.", "On our structures, mostly of non-metals, VASP's single points repeated 133 of r²SCAN+rVV10's barriers to 0.008 eV on average (1% of their mean size), and 159 reaction energies to 0.012 eV (1%). A finer k-mesh moved such values by under 0.01 eV on average (under 1%), and by 0.17 eV at most.", "Energies are electronic ones, extrapolated to no smearing, with no zero-point, thermal or entropy terms and no spin–orbit coupling. They hold for this slab and coverage, and the slab's size wasn't varied for this case."], "reacting_bonds": {"where_the_product's_search_began": "PH₂ goes to a surface Si atom and C(CH₃)₃ to the other", "bonds_to_form": ["P295–Si23", "C296–Si24"], "bonds_to_break": ["P295–C296"]}, "outcome": "No path for this step was found, so the barrier is unknown. One search ended thus: “It reacted in another way first.” The product is the lowest that a separate search with the potential found, relaxed by DFT.", "values": [{"quantity": "barrier", "definition": "No path was found.", "eV": null}, {"quantity": "adsorption energy", "definition": "The energy of the adsorbed complex less that of the reactants apart. It's negative where the gas binds, before it reacts. Only places near the reacting sites were searched.", "eV": {"r²SCAN+rVV10": -1.63, "HSE06-D3(BJ)": -1.86, "rev-vdW-DF2": -1.69, "RPBE": -0.76}, "agreement": "The slab's 3 methods with dispersion agree on the sign, and span 0.23 eV, or 14% of r²SCAN+rVV10's value. RPBE, without dispersion, has the same sign as r²SCAN+rVV10."}, {"quantity": "reaction energy", "definition": "The energy of the surface after the step less that of the reactants apart. It's negative where the step releases energy.", "eV": {"r²SCAN+rVV10": -2.83, "HSE06-D3(BJ)": -3.03, "rev-vdW-DF2": -2.81, "RPBE": -1.78, "ωB97M-V": -3.29}, "agreement": "The slab's 4 methods with dispersion agree on the sign, and span 0.48 eV, or 17% of r²SCAN+rVV10's value. RPBE, without dispersion, has the same sign as r²SCAN+rVV10."}], "states": {"about": "All of these are r²SCAN+rVV10's, unless a key names another method. An atom's number is its place in the cell, and a bonded neighbour is any atom within about 1.3 times the sum of the covalent radii, which at a saddle can be a mere contact. Energies count from the surface before the step, with any arriving gas far away. Stiff vibrations are the harmonic ones above 1300 cm⁻¹, of the atoms around the reacting bonds alone. Bader's charges are left out where their basins were doubtful, and on a slab with covalent bonds between like atoms, where their signs can mislead. Löwdin's are on another scale, and are too positive by the electrons that their orbitals miss, as their mean shows. Atoms' moments are Hirshfeld's. A slab's gap and edges are those of the whole thin slab at its k-points, surface states and underside included, so they aren't the material's own. Those points omit Γ, so they can overstate even the slab's gap, and serve only to compare states. Where a molecule has no bound empty level, its LUMO is a state of its box. The dipole is the whole cell's, and is positive where its positive end is on top.", "in_order": [{"state": "the surface before the step", "is": "a minimum", "bonded_neighbours_Å": {"Si23": "Si55 2.37, Si54 2.38, Si27 2.50", "Si24": "Si55 2.37, Si56 2.38, Si28 2.50"}, "loewdin_charges_e": {"Si23": 0.04, "Si24": 0.04, "mean of all atoms": 0.04}, "moments_muB": {"cell": 0.0, "Si24": -0.59, "Si23": 0.59}, "gap_eV": {"r²SCAN+rVV10": 1.2, "HSE06-D3(BJ)": 1.56}, "band_edges_from_the_vacuum_eV": {"r²SCAN+rVV10": {"highest_filled": -5.09, "lowest_empty": -3.89}, "HSE06-D3(BJ)": {"highest_filled": -5.27, "lowest_empty": -3.71}}, "dipole_e_Å": 0.45}, {"state": "the arriving gas", "is": "a molecule of PC₄H₁₁", "lengths_Å": {"P295–C296": 1.88}, "stiff_vibrations_per_cm": [2367, 2375], "bonded_neighbours_Å": {"P295": "H310 1.42, H309 1.42, C296 1.88", "C296": "C301 1.53, C305 1.53, C297 1.53, P295 1.88"}, "loewdin_charges_e": {"P295": 0.2, "C296": -0.04, "mean of all atoms": 0.03}, "homo_lumo_gap_eV": {"r²SCAN+rVV10": 5.8, "HSE06-D3(BJ)": 6.06}}, {"state": "the adsorbed complex", "is": "a minimum off the path, the lowest that was found with the gas whole, which may lie at another site", "energy_eV": -1.63, "lengths_Å": {"P295–C296": 1.84, "P295–Si24": 2.27, "P295–Si28": 3.65}, "stiff_vibrations_per_cm": [2431, 2448], "bonded_neighbours_Å": {"Si24": "P295 2.27, Si55 2.39, Si56 2.39, Si28 2.51", "Si28": "Si59 2.34, Si60 2.35, Si4 2.44, Si24 2.51", "P295": "H309 1.41, H310 1.41, C296 1.84, Si24 2.27", "C296": "C301 1.53, C297 1.53, C305 1.53, P295 1.84"}, "loewdin_charges_e": {"Si24": 0.09, "Si28": -0.02, "P295": 0.61, "C296": -0.05, "mean of all atoms": 0.04}, "gap_eV": {"r²SCAN+rVV10": 0.92, "HSE06-D3(BJ)": 1.32}, "dipole_e_Å": 1.19, "other_bonds_since_the_reactants": "Si24–P295 formed"}, {"state": "the surface after the step", "is": "a minimum", "energy_eV": -2.83, "lengths_Å": {"P295–Si23": 2.29, "C296–Si24": 1.93, "P295–C296": 4.12}, "stiff_vibrations_per_cm": [2354, 2372], "bonded_neighbours_Å": {"Si23": "P295 2.29, Si54 2.39, Si55 2.40, Si27 2.52", "Si24": "C296 1.93, Si55 2.41, Si56 2.41, Si28 2.51", "P295": "H310 1.42, H309 1.42, Si23 2.29", "C296": "C297 1.53, C305 1.53, C301 1.53, Si24 1.93"}, "loewdin_charges_e": {"Si23": 0.15, "Si24": 0.34, "P295": -0.02, "C296": -0.11, "mean of all atoms": 0.04}, "gap_eV": {"r²SCAN+rVV10": 1.42, "HSE06-D3(BJ)": 1.85}, "band_edges_from_the_vacuum_eV": {"r²SCAN+rVV10": {"highest_filled": -5.24, "lowest_empty": -3.82}, "HSE06-D3(BJ)": {"highest_filled": -5.48, "lowest_empty": -3.63}}, "dipole_e_Å": 0.58}]}, "structures": {"about": "Positions in Å of the reacting groups and the atoms that hold them, with the vacuum along +z. The slab is periodic in its plane, so two bonded atoms may be printed a cell apart. The minima and saddles are r²SCAN+rVV10's.", "the surface before the step": "Si23 7.70 10.65 13.69; Si24 11.52 10.65 13.70; Si27 7.75 13.15 13.56; Si28 11.47 13.15 13.56; Si54 5.76 9.87 12.55; Si55 9.61 9.83 12.54; Si56 13.46 9.87 12.55", "the surface after the step": "Si23 7.66 10.61 13.75; Si24 11.53 10.64 13.82; Si27 7.75 13.12 13.58; Si28 11.48 13.14 13.57; Si54 5.75 9.88 12.51; Si55 9.62 9.85 12.58; Si56 13.45 9.87 12.59; P295 7.38 9.87 15.90; C296 11.48 10.10 15.67; C297 12.90 10.04 16.25; H298 12.83 9.82 17.32; H299 13.49 9.25 15.79; H300 13.43 10.99 16.14; C301 10.68 11.13 16.46; H302 10.49 10.76 17.48; H303 11.24 12.07 16.55; H304 9.71 11.36 16.02; C305 10.86 8.70 15.75; H306 10.85 8.36 16.80; H307 9.83 8.68 15.39; H308 11.44 7.98 15.18; H309 7.02 8.55 15.48; H310 6.02 10.30 15.92"}, "run_times": ["relaxations with the learned potential PET-MAD and D3(BJ) (294 atoms): 71 s on 8 vCPUs (AMD EPYC).", "r²SCAN+rVV10 relaxation in our DFT code, with the learned potential PET-MAD choosing the steps, 5 runs (294 atoms): 147 to 1,146 s each on 16 vCPUs (AMD EPYC, Intel Xeon).", "a run of our DFT code that needed more memory, 9 runs (294 to 310 atoms): 156 to 494 s each on 16 vCPUs (AMD EPYC, Intel Xeon).", "r²SCAN+rVV10 single point in our DFT code, with a search for lower electronic states, 12 runs (294 to 310 atoms): 239 to 804 s each on 32 vCPUs (AMD EPYC, AMD EPYC 9755, Intel Xeon).", "search for the step's paths with the learned potential PET-MAD and D3(BJ), 2 runs (310 atoms): 6,406 to 18,698 s each on 16 vCPUs (AMD EPYC).", "r²SCAN+rVV10 relaxation of a molecule in our DFT code, with the learned potential PET-MAD choosing the steps (16 atoms): 19 s on 8 vCPUs (AMD EPYC).", "r²SCAN+rVV10 single point of a molecule in our DFT code, with a search for lower electronic states (16 atoms): 26 s on 8 vCPUs (AMD EPYC).", "r²SCAN+rVV10 search for saddles and their ends in our DFT code, with the learned potential PET-MAD choosing the steps, 2 runs (310 atoms): 7,742 to 9,071 s each on 32 vCPUs (AMD EPYC).", "r²SCAN+rVV10 relaxation in our DFT code, with the learned potential PET-MAD choosing the steps, 7 runs (310 atoms): 266 to 2,832 s each on 32 vCPUs (AMD EPYC, Intel Xeon).", "search for the lowest product with the learned potential PET-MAD and D3(BJ) (310 atoms): 1,246 s on 16 vCPUs (AMD EPYC).", "rev-vdW-DF2 single point of a molecule in our DFT code, with a search for lower electronic states (16 atoms): 16 s on 8 vCPUs (AMD EPYC).", "RPBE single point of a molecule in our DFT code, with a search for lower electronic states (16 atoms): 11 s on 8 vCPUs (AMD EPYC).", "HSE06-D3(BJ) single point of a molecule in our DFT code, with a search for lower electronic states (16 atoms): 23 s on 8 vCPUs (AMD EPYC).", "ωB97M-V single point of a molecule in our DFT code, with a search for lower electronic states (16 atoms): 53 s on 8 vCPUs (AMD EPYC).", "rev-vdW-DF2 single point in our DFT code, with a search for lower electronic states, 4 runs (294 to 310 atoms): 169 to 432 s each on 32 vCPUs (AMD EPYC, Intel Xeon).", "RPBE single point in our DFT code, with a search for lower electronic states, 4 runs (294 to 310 atoms): 224 to 558 s each on 16 vCPUs (AMD EPYC, AMD EPYC 9755, Intel Xeon).", "HSE06-D3(BJ) single point in our DFT code, with a search for lower electronic states (294 atoms): 47 s on one H200.", "ωB97M-V single point in our DFT code, with a search for lower electronic states (294 atoms): 289 s on one H200.", "HSE06-D3(BJ) single point in our DFT code, with a search for lower electronic states, 2 runs (310 atoms): 2,165 to 2,319 s each on 32 vCPUs (Intel Xeon).", "a run of our DFT code that needed more memory (310 atoms): 1,530 s on 32 vCPUs (AMD EPYC).", "a run of our DFT code that needed more memory (310 atoms): 4,504 s on 60 vCPUs (Intel Xeon).", "ωB97M-V single point in our DFT code, with a search for lower electronic states (310 atoms): 8,783 s on 32 vCPUs (Intel Xeon).", "r²SCAN+rVV10 force constants by finite differences in our DFT code, 4 runs (294 to 310 atoms): 3,098 to 8,330 s each on 16 vCPUs (AMD EPYC, AMD EPYC 9755, Intel Xeon).", "r²SCAN+rVV10 force constants by finite differences in our DFT code (16 atoms): 229 s on 8 vCPUs (AMD EPYC).", "HSE06-D3(BJ) single point in our DFT code, with a search for lower electronic states (310 atoms): 55 s on one H100."]}